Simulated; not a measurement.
{"material": "amorphous SiO₂/largely crystalline HfO₂ with an oxide layer of 75% Sc and 25% Be", "family": "dipole layers between amorphous silica and largely crystalline hafnia", "design": {"dopant": "Be", "codopant": "Sc", "share": 75}, "added_cations_1e14_per_cm2": {"Be": 1.81, "Sc": 5.44}, "method": "Learned potentials made this structure. NEP89 quenched the two films, and PET-MAD relaxed them, and then, with every mass set to 25 u, melted the middle of the stack at 5000 K, held it at 3200 K for 4.5 ps, cooled it to 1400 K in 9 ps and then to 100 K, and relaxed it. r²SCAN at 500 eV (PAW, Γ point, dipole correction) then relaxed it for up to 12 steps, towards 0.12 eV/Å. Atoms tagged 0 stayed where the potentials put them, and those tagged 2 moved as one body. The undoped stacks' and crystalline oxides' values were calculated beforehand in the DFT code, with the same PAW files. A threshold shift is the vacuum step of a blank, which is the same stack with a layer of HfO₂, less this stack's.", "check_against_measurements": "This method missed its check: for six elements, differences between mean shifts were 0.32 V off, where 0.25 was allowed and predicting no change gives 0.44. That supports a large change's direction, and not its size. The other quantities are unchecked. No measured shift was compared for Be. Measured with Sc alone, in other stacks: −0.05 V for a whole film of its oxide, with fixed charge taken out (Adachi et al., ECS Transactions 11(4), 157, 2007).", "limits": "There is no silicon channel, gate metal or fixed charge, and the layer was put at the interface by hand. The potentials have no explicit long-range electrostatics. PET-MAD's energies favour large dipoles more than r²SCAN's do, so it probably exaggerates differences between layers. The slab's free faces can set its gap. The melt's height is fixed by an assumed volume for each oxide, which the added thickness mostly repeats.", "note": "This is one small glass. Its step scatters from glass to glass by 0.6 to 1.2 V, depending on the layer, so only the mean of many is a prediction. A state's shares are as the DFT code divides it among the atoms, and another division would give other shares.", "zero_of_the_shifts": "The blank only adds HfO₂ to HfO₂, which should shift nothing, yet its vacuum step lies 0.26 ± 0.05 V from that of the stack with no layer, for an unknown cause. So the zero of these shifts is unsure by about that much, and those from the blank were mostly more negative than the measured ones. This layer's mean shift is negative from the blank and positive from the stack with no layer, so the calculation doesn't show which way it moves a threshold.", "threshold_shift_of_all_cells_V": {"mean": -0.103, "standard_error": 0.061, "cells": 128, "mean_from_the_stack_with_no_layer": 0.162}, "r2SCAN": {"vacuum_step_hafnia_less_silica_eV": -1.54, "slab_gap_eV": 3.971, "highest_filled_state_shares": {"O": 0.93, "Si": 0.01, "Hf": 0.04, "Sc": 0.02, "Be": 0.0}, "lowest_empty_state_shares": {"O": 0.19, "Si": 0.01, "Hf": 0.06, "Sc": 0.74, "Be": 0.0}, "threshold_shift_V": 0.171, "largest_force_left_eV_per_angstrom": 0.097, "dopants": {"Be": {"effective_coordination_number": 3.45, "oxygen_bond_angstrom": 1.567, "share_of_its_oxygens_on_Si": 0.43, "share_of_its_oxygens_on_Hf": 0.57}, "Sc": {"effective_coordination_number": 5.01, "oxygen_bond_angstrom": 2.092, "share_of_its_oxygens_on_Si": 0.65, "share_of_its_oxygens_on_Hf": 0.46}}, "Si_O_Si_bridges": 40, "oxygens_on_one_Si": 16, "O_O_bonds": 0}, "structure_from_the_learned_potentials": {"cell_angstrom": [10.5, 10.5, 28.0], "elements": "O O Si O O O O Si Si O O Si O O O Si O O Si Si Si O O Si O O O Si O O Si Si O O O O O Si Si O O O Si Si O O Si O O Si O O O O O O O O O Si O Si Si O O O O Si Si O O Si Hf O O O Hf Hf O O O Hf O Hf O Hf Hf O O Hf Hf O O O O Hf O O O O Hf Hf O Hf Hf O O O O O O O O O Hf Hf Hf Hf O O O O O Hf O O Hf O O O O Hf O O O Hf Hf O O O Hf O O O O O O O O Sc O O Sc Sc O O Be Be Sc Sc Sc O O", "tags": "1000101110101100011011011111001100111011010100010001010111100101000010001122121211112122222221222112121221121122111212221221111111121222112212211111111111111111111", "positions_angstrom": [[9.924, 1.866, 11.971], [0.514, 7.755, 7.929], [7.578, 5.099, 5.968], [5.448, 2.96, 7.322], [6.602, 9.963, 12.65], [6.96, 9.418, 5.75], [0.498, 9.976, 11.787], [9.326, 1.812, 13.519], [2.696, 0.5, 9.448], [1.35, 4.02, 5.383], [2.06, 8.954, 15.587], [0.034, 3.964, 6.368], [1.288, 1.216, 9.905], [5.658, 1.275, 10.961], [3.249, 5.728, 5.614], [6.077, 6.374, 8.222], [7.47, 6.648, 5.394], [9.883, 6.355, 9.733], [0.705, 1.023, 11.451], [3.808, 7.034, 6.378], [6.087, 2.803, 10.511], [9.367, 5.265, 12.065], [5.039, 7.69, 5.549], [6.349, 10.293, 11.086], [2.624, 9.827, 13.35], [7.797, 10.428, 10.364], [7.43, 2.454, 9.591], [2.832, 5.086, 13.404], [6.71, 7.757, 7.655], [0.316, 5.029, 7.559], [7.883, 0.935, 9.107], [3.177, 0.604, 12.404], [4.504, 6.445, 7.752], [2.979, 3.756, 7.455], [9.694, 3.303, 14.186], [3.365, 0.033, 10.888], [1.012, 7.162, 11.56], [4.164, 3.02, 8.279], [9.877, 6.6, 11.356], [3.302, 0.001, 17.501], [4.05, 3.232, 5.131], [1.961, 6.025, 9.373], [5.555, 2.891, 5.716], [2.97, 10.157, 14.958], [9.461, 0.794, 8.562], [3.743, 1.508, 8.687], [9.966, 0.881, 7.032], [6.073, 7.172, 12.355], [0.534, 10.145, 6.72], [2.902, 4.169, 5.863], [2.411, 9.718, 8.459], [6.052, 6.426, 9.833], [6.595, 4.036, 5.203], [7.712, 2.053, 13.277], [0.008, 2.388, 6.756], [6.327, 4.583, 14.299], [1.954, 1.661, 12.354], [2.376, 5.068, 11.841], [3.733, 7.187, 10.953], [0.559, 6.25, 8.57], [9.084, 4.483, 5.802], [5.356, 7.434, 10.931], [1.488, 8.949, 7.373], [4.863, 3.542, 9.679], [8.576, 0.774, 6.222], [6.12, 1.372, 5.54], [6.996, 5.216, 7.503], [7.029, 0.372, 6.476], [2.345, 6.378, 10.905], [2.605, 8.134, 6.487], [6.599, 0.377, 8.101], [6.583, 7.89, 6.03], [6.594, 2.013, 17.16], [8.393, 8.896, 19.179], [6.551, 5.366, 22.861], [1.632, 0.118, 21.055], [6.95, 5.476, 16.008], [2.743, 8.864, 21.337], [0.828, 10.28, 18.266], [9.409, 3.616, 20.857], [10.438, 2.085, 17.906], [1.933, 8.68, 17.628], [9.187, 7.861, 12.176], [3.969, 3.641, 18.656], [4.109, 1.868, 22.825], [4.725, 10.318, 18.812], [0.157, 0.114, 22.442], [4.162, 0.118, 20.861], [9.358, 1.867, 22.816], [2.746, 1.867, 21.346], [7.993, 5.365, 21.333], [9.356, 5.37, 22.812], [6.553, 8.86, 22.862], [5.187, 1.979, 18.678], [1.3, 1.866, 22.869], [5.408, 0.112, 22.446], [4.16, 3.614, 20.862], [8.94, 9.853, 16.9], [3.145, 8.72, 19.269], [6.878, 3.613, 21.054], [4.372, 6.807, 18.712], [5.406, 7.112, 22.439], [3.32, 7.198, 17.081], [5.407, 3.613, 22.447], [7.995, 1.864, 21.339], [8.449, 5.339, 19.277], [5.277, 5.143, 17.92], [1.629, 3.615, 21.056], [7.615, 3.808, 17.113], [5.606, 8.404, 18.429], [9.407, 7.114, 20.85], [6.879, 0.114, 21.052], [10.186, 4.835, 17.05], [7.499, 9.331, 14.952], [1.859, 1.516, 17.53], [0.154, 3.615, 22.445], [7.083, 8.757, 16.886], [2.743, 5.367, 21.339], [1.299, 5.368, 22.863], [9.411, 0.119, 20.854], [1.839, 4.376, 14.486], [4.157, 7.113, 20.855], [6.552, 1.862, 22.865], [9.206, 3.683, 18.372], [8.491, 5.652, 14.758], [2.646, 2.051, 19.257], [9.41, 0.237, 18.617], [8.012, 6.973, 17.167], [3.003, 5.343, 19.271], [0.528, 7.432, 18.094], [4.518, 9.679, 15.146], [0.154, 7.115, 22.437], [6.391, 0.034, 17.659], [1.626, 7.116, 21.045], [4.109, 8.863, 22.812], [7.993, 8.864, 21.331], [10.471, 5.155, 15.075], [7.674, 1.232, 15.72], [6.877, 7.114, 21.044], [1.301, 8.862, 22.862], [9.26, 7.096, 18.726], [9.358, 8.866, 22.807], [4.108, 5.368, 22.817], [0.388, 6.946, 14.404], [3.332, 6.542, 13.843], [2.953, 3.186, 16.951], [9.716, 0.458, 14.324], [8.145, 1.866, 19.007], [4.036, 3.984, 13.415], [8.073, 4.221, 13.168], [5.942, 7.235, 15.74], [2.334, 1.097, 15.407], [6.264, 0.814, 14.249], [7.485, 8.217, 13.24], [4.31, 1.244, 13.369], [5.586, 8.992, 10.478], [5.494, 4.168, 13.077], [8.671, 0.027, 15.448], [0.655, 8.568, 13.164], [3.481, 2.728, 14.952], [4.038, 7.643, 15.26], [5.265, 2.183, 15.682], [6.334, 3.79, 11.799]]}, "structure_after_r2SCAN": {"cell_angstrom": [10.5, 10.5, 28.0], "elements": "O O Si O O O O Si Si O O Si O O O Si O O Si Si Si O O Si O O O Si O O Si Si O O O O O Si Si O O O Si Si O O Si O O Si O O O O O O O O O Si O Si Si O O O O Si Si O O Si Hf O O O Hf Hf O O O Hf O Hf O Hf Hf O O Hf Hf O O O O Hf O O O O Hf Hf O Hf Hf O O O O O O O O O Hf Hf Hf Hf O O O O O Hf O O Hf O O O O Hf O O O Hf Hf O O O Hf O O O O O O O O Sc O O Sc Sc O O Be Be Sc Sc Sc O O", "tags": "1000101110101100011011011111001100111011010100010001010111100101000010001122121211112122222221222112121221121122111212221221111111121222112212211111111111111111111", "positions_angstrom": [[9.958, 1.536, 11.872], [0.514, 7.755, 7.929], [7.578, 5.099, 5.968], [5.448, 2.96, 7.322], [6.731, 9.729, 12.548], [6.96, 9.418, 5.75], [0.651, 9.685, 11.621], [9.431, 1.417, 13.433], [2.74, 0.471, 9.42], [1.35, 4.02, 5.383], [2.322, 8.524, 15.37], [0.034, 3.964, 6.368], [1.338, 1.152, 9.895], [5.734, 1.146, 10.915], [3.249, 5.728, 5.614], [6.077, 6.374, 8.222], [7.47, 6.648, 5.394], [9.911, 6.278, 9.748], [0.779, 0.763, 11.392], [3.808, 7.034, 6.378], [6.135, 2.686, 10.464], [9.516, 4.984, 12.037], [5.039, 7.69, 5.549], [6.412, 10.153, 11.02], [2.771, 9.491, 13.177], [7.842, 10.298, 10.281], [7.481, 2.394, 9.56], [2.965, 4.683, 13.207], [6.71, 7.757, 7.655], [0.316, 5.029, 7.559], [7.903, 0.878, 9.09], [3.253, 0.347, 12.329], [4.504, 6.445, 7.752], [2.979, 3.756, 7.455], [9.857, 2.863, 14.119], [3.457, -0.074, 10.786], [1.085, 6.893, 11.621], [4.164, 3.02, 8.279], [9.972, 6.362, 11.38], [3.637, -0.52, 17.269], [4.05, 3.232, 5.131], [1.981, 6.0, 9.317], [5.555, 2.891, 5.716], [3.224, 9.739, 14.763], [9.461, 0.794, 8.562], [3.743, 1.508, 8.687], [9.966, 0.881, 7.032], [5.99, 7.02, 12.368], [0.534, 10.145, 6.72], [2.902, 4.169, 5.863], [2.411, 9.718, 8.459], [6.065, 6.342, 9.829], [6.595, 4.036, 5.203], [7.817, 1.695, 13.211], [0.008, 2.388, 6.756], [6.432, 4.217, 14.261], [1.995, 1.36, 12.377], [2.516, 4.794, 11.644], [3.727, 7.092, 10.931], [0.559, 6.25, 8.57], [9.084, 4.483, 5.802], [5.336, 7.324, 10.921], [1.488, 8.949, 7.373], [4.902, 3.474, 9.691], [8.576, 0.774, 6.222], [6.12, 1.372, 5.54], [6.996, 5.216, 7.503], [7.029, 0.372, 6.476], [2.396, 6.204, 10.863], [2.605, 8.134, 6.487], [6.599, 0.377, 8.101], [6.583, 7.89, 6.03], [6.934, 1.532, 17.04], [8.77, 8.327, 18.93], [6.926, 4.798, 22.635], [2.007, -0.45, 20.829], [7.142, 4.998, 15.955], [3.118, 8.297, 21.111], [1.174, 9.765, 18.058], [9.783, 3.048, 20.631], [10.763, 1.563, 17.693], [2.265, 8.167, 17.386], [9.269, 7.611, 12.188], [4.291, 3.107, 18.434], [4.483, 1.3, 22.6], [5.043, 9.804, 18.592], [0.531, -0.454, 22.217], [4.537, -0.45, 20.635], [9.732, 1.299, 22.591], [3.12, 1.299, 21.12], [8.368, 4.797, 21.108], [9.73, 4.802, 22.587], [6.927, 8.293, 22.636], [5.523, 1.461, 18.528], [1.674, 1.298, 22.644], [5.782, -0.456, 22.22], [4.534, 3.047, 20.636], [9.277, 9.355, 16.671], [3.479, 8.164, 19.037], [7.253, 3.045, 20.829], [4.683, 6.315, 18.469], [5.781, 6.544, 22.214], [3.692, 6.753, 16.813], [5.781, 3.046, 22.221], [8.369, 1.296, 21.113], [8.756, 4.785, 19.084], [5.602, 4.635, 17.647], [2.004, 3.048, 20.83], [7.948, 3.303, 16.961], [5.96, 7.888, 18.296], [9.781, 6.546, 20.624], [7.254, -0.454, 20.826], [10.479, 4.464, 16.964], [7.682, 8.947, 14.841], [2.169, 1.003, 17.336], [0.529, 3.047, 22.219], [7.431, 8.244, 16.773], [3.118, 4.799, 21.114], [1.673, 4.8, 22.638], [9.785, -0.449, 20.629], [1.967, 3.986, 14.281], [4.532, 6.545, 20.63], [6.926, 1.294, 22.64], [9.547, 3.162, 18.176], [8.684, 5.128, 14.685], [3.01, 1.498, 19.044], [9.763, -0.307, 18.398], [8.317, 6.441, 17.013], [3.369, 4.809, 19.046], [0.913, 6.914, 17.911], [4.777, 9.272, 14.878], [0.529, 6.547, 22.211], [6.702, -0.472, 17.464], [2.0, 6.548, 20.819], [4.484, 8.295, 22.586], [8.368, 8.296, 21.106], [10.67, 4.821, 14.954], [7.982, 0.798, 15.577], [7.252, 6.547, 20.818], [1.675, 8.294, 22.636], [9.644, 6.496, 18.493], [9.733, 8.298, 22.581], [4.482, 4.8, 22.591], [0.488, 6.643, 14.358], [3.493, 6.104, 13.706], [3.205, 2.729, 16.781], [9.877, -0.04, 14.074], [8.486, 1.315, 18.803], [4.178, 3.594, 13.214], [8.237, 3.848, 13.106], [6.253, 6.828, 15.607], [2.586, 0.664, 15.262], [6.437, 0.435, 14.194], [7.533, 7.96, 13.133], [4.428, 0.909, 13.296], [5.606, 8.865, 10.444], [5.637, 3.906, 13.006], [8.887, -0.451, 15.271], [0.679, 8.411, 13.157], [3.738, 2.331, 14.803], [4.394, 7.223, 14.973], [5.527, 1.768, 15.598], [6.489, 3.618, 11.753]]}, "run_times": ["melt and quench of 2 cells with the learned potential PET-MAD, 64 runs (163 atoms): 2,626 to 5,977 s each on 4 vCPUs (AMD EPYC, Intel Xeon).", "r²SCAN relaxation, 128 runs (163 atoms): 97 to 1,027 s each on 16 vCPUs (AMD EPYC, Intel Xeon).", "HSE06 single point, 4 runs (163 atoms): 608 to 987 s each on 16 vCPUs (AMD EPYC, Intel Xeon)."]}